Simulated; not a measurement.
{"formula": "KCaCrBr6", "space_group": "P-31c", "property": "magnetic ordering temperature, exchange couplings and magnons", "method": {"name": "r²SCAN+U+rVV10 (U = 1 eV on Cr) fit to collinear orders' energies, with a classical Monte Carlo", "program": "The DFT code and UppASD 6.0.2", "known_error": "On oxides and fluorides with a U it was mostly too low, and came within a quarter of the measured ordering temperature for 7 of 9 in our first test but only 1 of 11 in a second, where it gave 0.1 to 2 times the measured one, and it was far too high for a ferromagnetic iodide."}, "notes": ["These values belong to the calculated collinear order, which may well not be the real one, and another order would have others.", "The couplings are from the energies of collinear orders, with the relaxed crystal held. 9 runs were made, in cells of up to 36 atoms. The k-meshes have 8 to 32 points.", "The Curie–Weiss temperature is much rougher than an ordering temperature, and can have the wrong sign where couplings compete.", "A coupling's neighbours are the number of such pairs that an atom of its first site has, on average.", "With the same couplings, quantum spins S would have mean-field and Curie–Weiss temperatures (S + 1)/S times as large as these classical ones.", "With a U the couplings and magnons may still be too strong. Classical spins order too low, which can hide that in the temperature.", "The remaining notes are on the crystal's structure and ground state.", "In our tests on five chlorides and bromides, the gap in r²SCAN with a U was up to 1.5 eV too narrow.", "r²SCAN+U+rVV10 can choose the wrong magnetic order, or give one to a crystal that really has none."], "caution": "The crystal's structure or ground state is in some doubt; see the notes after the results.", "values": {"curie_temperature_K": 3.5, "mean_field_temperature_K": 4.4, "curie_weiss_temperature_K": 4.4, "model_keeps_the_order": true, "magnon_bandwidth_meV": 1.0, "spin_wave_stiffness_meV_Å2": 6.9, "exchange_stiffness_pJ_per_m": 0.03, "mean_spins_with_what_they_induce_μB": {"Cr": 3.0}, "chief_couplings": [{"pair": "Cr–Cr", "distance_Å": 7.07, "neighbours": 6, "J_meV": 0.09}, {"pair": "Cr–Cr", "distance_Å": 7.86, "neighbours": 6, "J_meV": 0.1}]}, "structure": {"cell": {"a": 7.069, "c": 13.446}, "sites": [["K", "2b", 0, 0, 0], ["Ca", "2c", "1/3", "2/3", 0.25], ["Cr", "2d", "2/3", "1/3", 0.25], ["Br", "12i", 0.0368, 0.3859, 0.6388]], "relaxed_in": "r²SCAN+U+rVV10 (U = 1 eV on Cr)", "starting_structure": "a calculated one from the Alexandria database"}, "ground_state": {"method": "r²SCAN+U+rVV10", "program": "dft", "energy_above_hull_meV_per_atom": 46, "magnetic_order": "ferromagnetic", "kind_of_order_is_decided_in_this_method": false}, "notes_on_the_results": {"notes": ["They are fitted to E = −Σ J e·e over pairs of unit vectors, so a positive J favours parallel spins. There are 2 couplings, out to 7.9 Å, which take in those of longer bonds. The fit misses the energies by 0.01 meV per spin, where those energies span 0.74 meV per spin.", "All of one atom's couplings add up to: Cr +1.13 meV.", "In the model this order is stable against every small turn, so no spiral, canting or other order lies lower.", "The magnons are from linear spin-wave theory without anisotropy. Their stiffness is the geometric mean of three principal values that run from 6.0 to 9.3 meV Å².", "The remaining notes are on the crystal's structure and ground state.", "The magnetic order is undecided, since the lowest states are too close to rank with confidence. The spins lie 7.1 Å or more apart and hardly couple, so they would be paramagnetic at all but the lowest temperatures."]}, "run_times": {"this_property": ["r²SCAN+U+rVV10 single point, 9 runs (spin-polarised): from 9 s (18 atoms, 32 k-points) to 33 s (36 atoms, 12 k-points) on 16 vCPUs (Intel Xeon), summing to 2.8 min.", "UppASD, classical Heisenberg Monte Carlo temperature scan with the model's ground state and spin waves (2 spins and 12 couplings per cell, supercells of some thousands of spins): 17 s on 16 vCPUs (Intel Xeon).", "Together these used 49 vCPU-minutes."]}}